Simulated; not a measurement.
{"material": "amorphous C₇₁H₂₃Si₆ at 2.250 g/cm³", "family": "covalent amorphous films", "design": {"base": "C", "second": "H", "second_percent": 23, "third": "Si", "third_percent": 6, "fourth": null, "fourth_percent": 0, "packing": 80}, "nominal_atomic_percent": {"C": 71.0, "H": 23.0, "Si": 6.0}, "method": "One cell of this glass, which learned potentials quenched from the melt and DFT then relaxed. One cell's values scatter about the glass's. Springs hindered gas molecules from forming while it was hot, and where there is Si they also hinder any O from bonding to C or H. The density is an input. So fast a quench leaves far more dangling bonds than a real film has, and the composition may really crystallise or unmix. VASP then calculated the cells in r²SCAN+rVV10 at one k-point, without spin. A cell counts as relaxed if no force is over 0.15 eV/Å. A learned potential proposes how the ions follow a strain or a field, and directions in which it slides are pinned. That can leave one cell's modulus a fifth too high. The moduli are Voigt's averages, an upper bound. Neighbours are counted within 0.4 Å of the sum of their covalent radii but not across four-membered rings, and their means are over the atoms other than hydrogen. The mean bond length averages each kind of bond's median, and leaves out bonds to hydrogen. The formation energy is from the elements' crystals and molecules, whose runs had their own cutoff and k-meshes, with no correction. The electrons' responses are plain r²SCAN's. The spectrum is of independent electrons on a finer mesh, with the empty bands raised by HSE06's shift. The index is at 633 nm, from ε∞ in a finite field, with that spectrum's dispersion. A defect's absorption can pull a cell's index below √ε∞.", "check_against_measurements": {"summary": "Against measurements on deposited films, at their measured densities, this method's mean error, and its root-mean-square error in a change, were: Young's modulus 15% high and 31% (9 cases, and 4 with no value); index 31% high and 76% (10 cases, and 7 with no value); dielectric constant κ 4% low and 23% (13 cases, and 1 with no value). Over amorphous materials of all sorts, they were 1% high and 2% for 50 bond lengths, and 1% high and 13% for 53 coordination numbers. The index did no better than predicting no change. No formation energy or thermal conductivity was compared.", "properties": {"Young's modulus": {"bar": "missed, with an error in a change of 31%, against a bar of 22% and 143% for predicting no change", "least_change_taken_as_resolved": "37%"}, "dielectric constant κ": {"bar": "missed, with an error in a change of 23%, against a bar of 15% and 40% for predicting no change", "least_change_taken_as_resolved": "27%"}, "mean bond length": {"bar": "missed, with an error in a change of 2.7% among films, against a bar of 2% and 22% for predicting no change", "least_change_taken_as_resolved": "4%"}, "mean coordination number": {"bar": "missed, with an error in a change of 13% (15% among films), against a bar of 10% and 69% for predicting no change", "least_change_taken_as_resolved": "17%"}}, "failed": {"refractive index": "an error in a change of 76%, against a bar of 3.5% and 18% for predicting no change"}}, "atoms_in_the_cell": {"C": 87, "H": 28, "Si": 8}, "density_g_per_cm3": 2.25, "youngs_modulus_gpa": 245.894, "mean_coordination": 3.453, "mean_bond_length_angstrom": 1.591, "formation_energy_ev_per_atom": 0.332, "pressure_gpa": 3.64, "bulk_modulus_gpa": 149.924, "shear_modulus_gpa": 100.23, "hse06_gap_between_levels_at_gamma_ev": 0.718, "failures": ["It gave no response to a field. Its ε∞ was very uneven or far too large, as a level in the gap can make it, and is left out."], "structure_from_the_learned_potential": {"cubic_cell_side_angstrom": 9.857, "positions_angstrom": {"C": [[2.641, 2.955, 9.231], [0.35, 3.579, 3.051], [9.796, 0.274, 0.364], [3.188, 9.219, 2.077], [5.573, 6.446, 5.899], [3.672, 7.407, 9.068], [0.778, 4.566, 1.944], [4.077, 4.681, 2.459], [7.747, 7.116, 7.592], [6.38, 1.563, 0.238], [0.265, 6.046, 8.063], [2.082, 3.859, 6.517], [6.107, 4.026, 4.078], [5.242, 1.149, 5.759], [8.845, 4.041, 3.613], [7.502, 9.733, 8.744], [7.465, 4.546, 8.856], [0.625, 8.025, 9.333], [1.191, 3.294, 4.266], [5.732, 0.23, 4.61], [1.491, 0.971, 3.551], [2.684, 6.782, 0.232], [0.998, 1.269, 2.266], [3.616, 5.679, 7.055], [5.493, 4.874, 1.815], [5.137, 9.515, 9.049], [6.467, 2.93, 7.113], [1.052, 5.63, 5.025], [8.785, 9.372, 8.065], [3.18, 2.562, 0.585], [8.079, 9.678, 3.594], [3.331, 6.884, 4.906], [2.743, 4.729, 7.47], [5.067, 1.094, 9.51], [2.542, 4.41, 8.916], [1.817, 9.571, 7.449], [7.941, 4.322, 2.399], [0.557, 7.299, 1.825], [1.436, 1.951, 4.553], [1.97, 2.509, 6.909], [1.969, 4.517, 1.335], [3.789, 8.009, 4.261], [1.523, 4.252, 5.222], [0.877, 7.229, 8.153], [1.417, 9.153, 5.225], [1.861, 6.718, 5.094], [0.147, 2.367, 2.197], [3.803, 1.139, 0.559], [1.809, 9.49, 3.93], [2.933, 9.854, 9.715], [8.87, 2.255, 1.398], [6.603, 4.831, 2.93], [5.975, 5.901, 0.754], [4.189, 5.828, 5.606], [5.32, 7.138, 7.201], [1.522, 0.282, 6.229], [6.186, 7.418, 4.833], [2.362, 5.281, 0.104], [8.259, 2.922, 4.477], [4.142, 0.486, 1.881], [4.207, 6.726, 7.902], [1.437, 7.925, 5.749], [6.414, 7.944, 7.588], [2.33, 1.981, 8.204], [1.631, 1.604, 5.909], [2.872, 8.783, 3.374], [5.222, 8.499, 4.239], [7.403, 4.072, 7.394], [7.533, 0.887, 9.723], [9.71, 9.108, 9.221], [3.971, 8.801, 9.258], [0.98, 0.295, 1.253], [3.049, 3.57, 1.771], [1.728, 8.06, 7.216], [6.108, 4.842, 9.513], [7.237, 0.098, 4.828], [6.806, 3.105, 4.764], [6.161, 2.398, 5.917], [8.632, 8.238, 7.033], [8.752, 1.192, 0.497], [2.126, 9.21, 1.026], [5.64, 3.822, 0.725], [6.341, 9.047, 8.518], [2.297, 0.565, 8.457], [7.771, 3.112, 1.577], [6.565, 2.748, 0.964], [1.502, 7.77, 0.656]], "H": [[0.427, 5.375, 7.23], [7.963, 3.749, 9.404], [3.717, 3.08, 4.743], [8.821, 2.812, 5.41], [3.304, 6.819, 1.141], [8.421, 3.71, 7.173], [5.581, 0.784, 3.693], [4.684, 3.451, 0.391], [7.645, 0.284, 2.705], [9.153, 0.424, 7.571], [4.049, 1.187, 2.717], [6.07, 2.477, 8.002], [2.71, 2.974, 2.615], [8.406, 1.99, 3.938], [5.352, 4.921, 8.728], [9.816, 8.176, 2.066], [9.547, 7.947, 6.554], [1.153, 7.063, 2.705], [5.456, 8.545, 3.167], [2.753, 7.717, 7.271], [4.797, 1.71, 8.643], [5.192, 0.176, 1.871], [3.52, 5.615, 2.393], [4.21, 1.454, 5.588], [5.242, 0.62, 6.716], [8.194, 8.617, 3.353], [7.627, 0.947, 5.372], [9.094, 0.184, 3.724]], "Si": [[7.341, 5.636, 6.349], [8.529, 6.058, 9.058], [7.231, 8.524, 5.922], [7.032, 7.297, 1.056], [9.274, 5.748, 1.483], [7.2, 6.608, 3.387], [4.33, 4.334, 4.327], [9.02, 5.66, 4.609]]}}, "structure_relaxed_by_dft": {"cubic_cell_side_angstrom": 9.857, "positions_angstrom": {"C": [[2.635, 2.934, 9.246], [0.346, 3.572, 3.063], [9.845, 0.334, 0.296], [3.219, 9.187, 2.071], [5.603, 6.436, 5.872], [3.766, 7.351, 9.146], [0.779, 4.601, 1.995], [4.044, 4.635, 2.485], [7.758, 7.156, 7.513], [6.418, 1.582, 0.206], [0.236, 6.054, 8.155], [2.064, 3.849, 6.542], [6.101, 4.004, 4.084], [5.237, 1.128, 5.811], [8.83, 4.01, 3.631], [7.547, 9.796, 8.65], [7.431, 4.597, 8.878], [0.647, 8.067, 9.313], [1.168, 3.271, 4.287], [5.692, 0.244, 4.619], [1.458, 0.945, 3.557], [2.699, 6.77, 0.271], [1.013, 1.274, 2.249], [3.631, 5.663, 7.065], [5.449, 4.85, 1.828], [5.193, 9.505, 9.082], [6.448, 2.955, 7.131], [1.068, 5.614, 5.03], [8.838, 9.419, 7.988], [3.178, 2.529, 0.59], [8.018, 9.712, 3.538], [3.362, 6.869, 4.914], [2.737, 4.719, 7.486], [5.093, 1.096, 9.504], [2.547, 4.399, 8.936], [1.864, 9.54, 7.449], [7.926, 4.316, 2.417], [0.57, 7.36, 1.809], [1.383, 1.932, 4.577], [1.951, 2.485, 6.928], [1.958, 4.509, 1.355], [3.797, 8.013, 4.264], [1.508, 4.235, 5.253], [0.895, 7.222, 8.167], [1.437, 9.137, 5.225], [1.889, 6.693, 5.092], [0.16, 2.368, 2.191], [3.829, 1.115, 0.557], [1.791, 9.478, 3.916], [2.978, 9.838, 9.718], [8.903, 2.295, 1.354], [6.591, 4.817, 2.926], [5.864, 5.886, 0.736], [4.206, 5.818, 5.606], [5.336, 7.146, 7.189], [1.538, 0.251, 6.238], [6.199, 7.433, 4.804], [2.366, 5.274, 0.125], [8.247, 2.877, 4.47], [4.175, 0.465, 1.886], [4.241, 6.7, 7.91], [1.467, 7.906, 5.742], [6.419, 7.993, 7.529], [2.336, 1.956, 8.21], [1.603, 1.584, 5.926], [2.876, 8.761, 3.362], [5.225, 8.515, 4.224], [7.404, 4.092, 7.411], [7.577, 0.94, 9.65], [9.76, 9.165, 9.16], [4.046, 8.785, 9.303], [1.004, 0.317, 1.218], [3.022, 3.548, 1.788], [1.768, 8.02, 7.218], [6.056, 4.82, 9.512], [7.196, 0.128, 4.785], [6.792, 3.073, 4.76], [6.148, 2.397, 5.942], [8.679, 8.268, 6.975], [8.796, 1.253, 0.424], [2.136, 9.207, 1.018], [5.621, 3.794, 0.752], [6.403, 9.074, 8.489], [2.335, 0.539, 8.459], [7.794, 3.135, 1.551], [6.587, 2.747, 0.964], [1.52, 7.799, 0.645]], "H": [[0.357, 5.293, 7.388], [7.969, 3.838, 9.453], [3.715, 3.026, 4.773], [8.8, 2.746, 5.41], [3.255, 6.802, 1.219], [8.422, 3.712, 7.214], [5.474, 0.821, 3.725], [4.67, 3.402, 0.427], [7.671, 0.454, 2.688], [9.213, 0.456, 7.458], [3.993, 1.178, 2.713], [6.035, 2.526, 8.025], [2.668, 2.935, 2.614], [8.409, 1.959, 3.91], [5.306, 4.846, 8.711], [9.821, 8.243, 2.04], [9.586, 7.96, 6.497], [1.159, 7.133, 2.704], [5.469, 8.572, 3.153], [2.805, 7.696, 7.26], [4.803, 1.687, 8.623], [5.241, 0.218, 1.912], [3.498, 5.582, 2.446], [4.19, 1.417, 5.692], [5.298, 0.581, 6.757], [7.972, 8.672, 3.192], [7.595, 0.976, 5.324], [9.075, 0.057, 3.712]], "Si": [[7.333, 5.633, 6.333], [8.427, 6.181, 9.057], [7.254, 8.554, 5.884], [6.944, 7.313, 1.023], [9.269, 5.815, 1.625], [7.182, 6.596, 3.359], [4.323, 4.29, 4.356], [9.015, 5.624, 4.631]]}}, "run_times": ["melt and quenches on learned NEPs in LAMMPS, and an anneal on PET-MAD-S 1.6, 6 runs (121 to 123 atoms): 4,320 to 5,576 s each on 4 vCPUs (AMD EPYC, Intel Xeon).", "r²SCAN+rVV10 relaxation in VASP, 6 runs (121 to 123 atoms): 427 to 1,434 s each on 16 vCPUs (AMD EPYC, Intel Xeon).", "r²SCAN response to a field in VASP, with no result, 2 runs: 63 to 6,301 s each on 16 vCPUs (AMD EPYC).", "r²SCAN+rVV10 elastic constants in VASP, 6 runs (121 to 123 atoms): 562 to 1,397 s each on 16 vCPUs (AMD EPYC, Intel Xeon).", "HSE06 levels in VASP, 4 runs (121 to 123 atoms): 79 to 724 s each on 16 vCPUs (AMD EPYC).", "r²SCAN optical spectrum in VASP, 4 runs (121 to 123 atoms): 326 to 472 s each on 16 vCPUs (AMD EPYC).", "r²SCAN response to a field in VASP, 2 runs (121 to 123 atoms): 2,154 to 2,596 s each on 16 vCPUs (AMD EPYC).", "r²SCAN+rVV10 force constants in VASP, 2 runs (121 to 123 atoms): 418 to 450 s each on 16 vCPUs (AMD EPYC, Intel Xeon)."]}